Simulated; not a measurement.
{"formula": "TaNi12Sn3", "space_group": "P4/mmm", "property": "orbital make-up of the electronic states", "method": {"name": "r²SCAN, with Löwdin's projections of the states", "program": "our DFT code", "known_error": "In our tests on 61 crystals, our DFT code and VASP agreed within 0.05 eV on a centre and 1 point on a share nine times in ten, but another choice of orbitals often changes a share by 10 to 60% of itself, and typically moves a centre by 0.1 eV, or by 0.3 for an early metal's d and 0.7 for a metal's p."}, "notes": ["Our DFT code projects the states on free atoms' orbitals, made orthogonal by Löwdin's method, and our own script averages over energy, so counts and shares are approximate.", "A shell's centre is the mean energy of the middle 80% of its filled states, over all its element's atoms, and its marks are the means around their 10% and 90% points. Its count includes its share of the bonds, so a formally empty shell has one too.", "Energies are from the Fermi level, and states are counted down to −12 eV, or −17 for Ta 5d, Sn 5s and Sn 5p. A shell may have gaps between its marks, so its centre is a mean and needn't be a level. Weight in a distant band can pull a mark far out, and the centre too.", "Densities of states are of both spins, and are converged to about 5%, except beside narrow peaks and in dips. Those at the Fermi level are averaged over about 0.1 eV, so beside a steep edge they take in its tail.", "The rest of the states lies in shells that aren't named, such as most elements' outer s, or in no orbital, as between the atoms. Most metals' empty p shells aren't projected on, so their neighbours' counts and shares take in part of that weight.", "These states are calculated without spin–orbit coupling, which would split Sn 5p and Ta 5d."], "values": {"filled_shells": {"Ta 5d": {"electrons_per_atom": 4.1, "centre_eV": -3.81, "lower_mark_eV": -5.6, "upper_mark_eV": -1.7}, "Ni 3d": {"electrons_per_atom": 8.9, "centre_eV": -2.11, "lower_mark_eV": -3.9, "upper_mark_eV": -0.8}, "Sn 5s": {"electrons_per_atom": 1.5, "centre_eV": -8.79, "lower_mark_eV": -10.9, "upper_mark_eV": -3.3}, "Sn 5p": {"electrons_per_atom": 3.0, "centre_eV": -4.75, "lower_mark_eV": -7.4, "upper_mark_eV": -2.1}}, "states_at_the_fermi_level_per_eV_per_atom": 0.22, "mean_states_per_eV_per_atom_in_ranges_from_the_fermi_level": {"−1.5 to 0 eV": 1.6, "−0.3 to 0 eV": 0.23, "0 to 0.3 eV": 0.44, "0 to 1.5 eV": 0.54}, "shares_at_the_fermi_level_percent": {"Ni 3d": 75, "Sn 5p": 16, "Ta 5d": 3, "the rest": 5}, "states_at_the_fermi_level_per_eV_per_atom_of_its_element": {"Ta 5d": 0.11, "Ni 3d": 0.22, "Sn 5s": 0.003, "Sn 5p": 0.19}}, "structure": {"cell": {"a": 3.678, "c": 14.667}, "sites": [["Ta", "1a", 0, 0, 0], ["Ni", "1c", 0.5, 0.5, 0], ["Ni", "1d", 0.5, 0.5, 0.5], ["Ni", "2h", 0.5, 0.5, 0.2464], ["Ni", "4i", 0, 0.5, 0.1195], ["Ni", "4i", 0, 0.5, 0.3737], ["Sn", "1b", 0, 0, 0.5], ["Sn", "2g", 0, 0, 0.2495]], "relaxed_in": "r²SCAN", "starting_structure": "a calculated one from the Alexandria database"}, "ground_state": {"method": "r²SCAN", "program": "our DFT code", "energy_above_hull_meV_per_atom": 0, "magnetic_order": "none"}, "notes_on_the_results": {"notes": ["Within 1.5 eV of the Fermi level the density of states, per eV and atom and averaged over about 0.1 eV, is highest (3.23) at −1.35 eV. Within 1.5 eV of the Fermi level it is lowest (0.20) at −0.10 eV."]}, "run_times": {"this_property": ["Our DFT code, r²SCAN single point with density of states (16 atoms, 300 k-points, 1,620-point k-mesh for the density of states): 66 s on 16 vCPUs (Intel Xeon)."]}}